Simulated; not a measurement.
{"formula": "In2GeSe4", "space_group": "C2/m", "property": "refractive index and optical absorption", "method": {"name": "r²SCAN+rVV10 by independent particles, moved to HSE06's gap, without excitons, local fields, phonons or spin–orbit coupling", "program": "dft", "known_error": "In our tests on 54 crystals with direct gaps over 1.2 eV, it missed the refractive index measured below the gap by 3% on average, while Abbe numbers were about a quarter too high, and absorption near the edge was often only half the measured."}, "notes": ["Coordinates of k are in the reciprocal axes of the conventional cell."], "caution": "Some of these results are doubtful; see the notes after them.", "values": {"refractive_index_at_long_wavelengths": 3.64, "electronic_permittivity": 13.3, "refractive_index_at_589_nm": 3.82, "refractive_index_at_589_nm_by_polarisation": {"at 3° from c": 3.7, "along b": 3.84, "nearly perpendicular to the bc plane": 3.96}, "birefringence_at_long_wavelengths": 0.466, "birefringence_at_589_nm": 0.257, "abbe_number": null, "onset_of_direct_absorption_at_1_per_μm_eV": 1.24, "onset_above_band_gap_eV": 0.69, "onset_of_direct_absorption_at_10_per_μm_eV": 1.36, "direct_absorption_at_589_nm_per_μm": 19, "efficiency_of_an_ideal_solar_cell_0.5_μm_thick_by_direct_absorption_percent": 11.1}, "structure": {"cell": {"a": 14.169, "b": 3.993, "c": 6.787, "beta": 114.85}, "sites": [["In", "4i", 0.27, 0, 0.2872], ["Ge", "2a", 0, 0, 0], ["Se", "4i", 0.1206, 0, 0.4467], ["Se", "4i", 0.3637, 0, 0.0131]], "relaxed_in": "r²SCAN+rVV10", "starting_structure": "a calculated one from the Alexandria database"}, "ground_state": {"method": "r²SCAN+rVV10", "program": "dft", "energy_above_hull_meV_per_atom": 64, "magnetic_order": "none"}, "notes_on_the_results": {"notes": ["Every transition is moved up by 0.29 eV, which makes the least direct gap 0.93 eV, as in HSE06. The band gap in HSE06 is 0.55 eV, and without phonons nothing is absorbed between the two.", "The transition across r²SCAN+rVV10's least direct gap, at the zone-boundary point k = (1, 0, −0.5), is weak: its Kane energy 2|p|²/m is 0.45 eV, as a mean over polarisations. The first transition at that point whose mean Kane energy is 1 eV or more lies 1.60 eV higher.", "Direct absorption that is under 1 per μm, but can still matter in a thick piece, begins at the least direct gap of 0.93 eV.", "Some polarisation reaches 1 per μm at 0.96 eV, and at 1.25 eV all of them do, a spread of 0.29 eV. The first polarisation lies at 13° from c and the last along b, 90° apart.", "Up to 8 eV, the mean ε₂, smoothed, has a peak of 16 at 3.9 eV.", "Light of 589 nm lies above the direct gap, so the index there is the real part of a complex one, which we haven't tested and which can change fast with the wavelength. The mean index rises by 0.3403 from 656 to 486 nm, for an Abbe number of 8.3, which doesn't count, since the crystal absorbs at or near those wavelengths.", "Sunlight (AM1.5G) offers 64.7 mA/cm² above the band gap of 0.55 eV, of which a film 500 nm thick on a mirror, with no reflection at its front, absorbs 43.4 by direct transitions. With only the radiative loss of a perfect absorber with that gap, a film's efficiency would be 11.1%. With so indirect a gap a real film also absorbs with a phonon's help, as silicon does, and could be far more efficient.", "The onsets share the error of HSE06's gap. In our tests on 27 semiconductors to which it gave under 1 eV, HSE06 missed the measured gap by 0.2 eV on average.", "The remaining notes are on the crystal's structure and ground state.", "In r²SCAN+rVV10, a gap as narrow as this crystal's is often half the real one, or less."]}, "run_times": {"this_property": ["HSE06 single point with band energies, 2 runs (7 atoms, 108 k-points): 25 s (bands at 5 k-points) and 48 s (bands at 8 k-points) on 16 vCPUs.", "r²SCAN+rVV10 single point with independent-particle optics, 2 runs (7 atoms, 192 k-points): 12 s (1 k-point for the optics, 12 empty bands) and 5.4 min (33 empty bands) on 4 vCPUs (AMD EPYC 9R45).", "Together these used 42 vCPU-minutes."]}}